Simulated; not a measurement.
{"material": "amorphous Si₇₇Mg₂₃ oxide", "nominal_atomic_percent": {"Mg": 8.3, "O": 63.9, "Si": 27.8}, "how_its_cells_were_made": "The learned potential PET-MAD-S 1.6 cooled 6 melts of about 101 atoms (starting temperature 3800 to 4500 K) at 83 to 99 K/ps, with its pressure corrected to DFT's, to 45% of their starting temperature, and then to 300 K in a few ps. VASP, in r²SCAN+rVV10 without spin, then relaxed each glass's atoms and volume at 0 K. Springs kept the hot anions from pairing. So fast a quench leaves more disorder than a real glass has, and the composition may really crystallise or unmix.", "cell": "Number 6 of 6. One cell's values scatter about the glass's.", "atoms_in_the_cell": {"Mg": 8, "O": 64, "Si": 28}, "structure": {"method": "A learned potential's quench, last relaxed in r²SCAN+rVV10 by our DFT code.", "cubic_cell_side_angstrom": 11.374, "positions_angstrom": {"Mg": [[6.16, 8.91, 10.45], [1.05, 10.39, 8.31], [5.75, 7.57, 6.91], [9.3, 7.9, 4.58], [0.41, 9.28, 5.63], [4.41, 10.39, 0.81], [0.18, 10.55, 2.71], [0.84, 10.96, 11.29]], "O": [[3.33, 9.98, 2.26], [4.86, 2.86, 1.57], [4.01, 1.03, 11.12], [0.02, 2.11, 5.24], [5.92, 4.42, 6.36], [3.74, 11.13, 4.59], [5.94, 6.82, 5.18], [8.88, 1.46, 9.01], [10.77, 7.91, 10.71], [8.6, 7.35, 9.36], [7.91, 1.92, 6.54], [10.16, 3.07, 7.39], [8.78, 0.09, 11.23], [3.2, 1.72, 8.63], [1.35, 10.06, 4.09], [8.58, 8.38, 6.9], [1.07, 0.55, 1.57], [2.58, 1.82, 3.41], [9.88, 6.11, 7.37], [5.59, 4.98, 9.0], [11.36, 4.73, 5.74], [7.78, 3.77, 8.29], [5.23, 4.53, 3.78], [10.15, 0.65, 3.33], [1.42, 3.09, 7.24], [0.25, 9.46, 1.13], [4.29, 8.75, 11.05], [2.3, 10.84, 9.93], [9.85, 9.73, 4.22], [8.8, 10.19, 8.95], [2.32, 2.75, 0.96], [2.58, 7.69, 9.25], [10.91, 9.44, 7.45], [3.35, 8.55, 4.6], [6.32, 10.43, 0.38], [11.03, 11.3, 9.79], [9.3, 2.96, 4.1], [1.98, 9.15, 6.85], [4.67, 9.41, 6.65], [6.48, 11.14, 6.94], [8.31, 10.48, 2.21], [9.31, 4.8, 2.33], [4.76, 11.02, 8.95], [4.06, 6.19, 10.82], [1.46, 0.44, 7.13], [4.05, 3.58, 10.55], [1.1, 6.43, 7.4], [5.13, 1.91, 3.99], [7.23, 6.26, 7.54], [1.9, 7.55, 0.36], [3.65, 7.13, 6.92], [0.24, 2.74, 2.69], [8.2, 8.88, 11.35], [9.07, 10.99, 6.54], [11.02, 7.39, 5.36], [3.4, 1.95, 5.99], [3.04, 5.18, 8.63], [6.19, 8.87, 8.5], [8.86, 6.42, 0.4], [11.08, 6.82, 1.7], [7.71, 4.99, 4.51], [8.74, 7.31, 2.92], [7.71, 0.15, 4.51], [7.16, 3.17, 2.68]], "Si": [[5.52, 10.18, 7.8], [2.94, 9.93, 3.78], [3.51, 0.48, 9.6], [9.44, 0.12, 9.74], [3.31, 8.62, 6.21], [10.63, 2.15, 3.82], [11.22, 6.19, 6.41], [3.21, 7.59, 10.77], [9.49, 6.36, 1.92], [8.35, 4.03, 3.37], [7.9, 10.38, 0.67], [0.06, 3.24, 6.41], [5.57, 3.13, 3.01], [3.82, 2.57, 0.39], [9.37, 9.75, 7.5], [6.14, 5.28, 4.93], [4.17, 4.96, 9.77], [6.61, 4.73, 7.78], [9.17, 7.66, 10.81], [3.69, 1.35, 4.51], [8.94, 10.91, 3.63], [8.72, 2.53, 7.81], [8.65, 7.0, 7.81], [2.54, 6.61, 8.04], [1.57, 1.95, 2.16], [2.34, 1.73, 7.22], [7.72, 0.39, 6.12], [0.36, 7.92, 0.69]]}}, "density": {"method": "The volume that VASP's r²SCAN+rVV10 gave after the learned potential's quench.", "known_error": "It was 4% from the measured density (root mean square) in 45 oxide glasses and dense films.", "g_per_cm3": 2.26}, "thermal_conductivity": {"method": "Calculated by the harmonic theory of Allen and Feldman, in r²SCAN+rVV10 without spin, by our plane-wave PAW DFT code. That relaxed the cell's atoms again at its volume, to 0.003 eV/Å, and found its force constants by perturbation theory, at 500 eV and Γ. They were interpolated to 4×4×4 wavevectors, with the long-ranged forces of the Born charges. A mode's diffusivity sums its couplings to the others by the heat flux, and we gave that sum's delta function a Gaussian's standard deviation of 1.5 meV, which is four spacings of the lower half of the modes. The modes have Bose–Einstein statistics, and the structure is frozen at every temperature. Anharmonicity, the long free paths of sound waves, any electrons' heat and a film's interfaces are left out.", "known_error": "It usually reads low, and it failed its check on films. For about 55 bulk oxide glasses at room temperature, it gave a median 0.8 of the measured value, and 0.65 to 1.1 for eight in ten. About a quarter of those were measured as diffusivities, which we multiplied by our own heat capacities. For 19 oxide and nitride films the median was 0.8 too, but that range was 0.5 to 1.6, and it predicted the changes between one laboratory's films no better than assuming none. In–Zn and In–Ga–Zn oxides read 0.45 to 0.75, and no oxide of Hf or Zr could be checked. Other temperatures are nearly unchecked, and the cold values can be much lower still, as Si₃N₄'s was at 100 K.", "at_300_k_w_per_m_k": 0.933, "along_x_y_and_z_at_300_k_w_per_m_k": [1.03, 0.826, 0.941], "by_temperature_w_per_m_k": {"100 K": 0.474, "150 K": 0.654, "200 K": 0.777, "250 K": 0.866, "300 K": 0.933, "400 K": 1.02, "500 K": 1.08, "600 K": 1.12}}, "dielectric_response": {"method": "Perturbation theory in r²SCAN+rVV10 by our DFT code, on a shifted 2×2×2 mesh, with the ions' part from the harmonic modes at Γ. One soft mode can dominate that part in a cell.", "known_error": "These weren't themselves checked against measurements. In 356 oxide cells both constants were a median 2% above those of a method in VASP, whose static constant erred by about 25% against measured oxides. That one was 1.6 to 1.8 times too high for five of nine films with much La or Zr, and only 0.4 to 0.6 of the four highest measured constants, those of Nb₂O₅, SrTa₂O₆, LaLuO₃ and a bismuth borate.", "electronic_dielectric_constant": 2.19, "static_dielectric_constant": 4.47, "mean_born_charges_e": {"Mg": 1.95, "O": -1.62, "Si": 3.14}}, "run_times": ["r²SCAN+rVV10 relaxation, perturbation theory with a field and Allen–Feldman sums in our DFT code (100 atoms): 442 s on 16 vCPUs (AMD EPYC)."]}